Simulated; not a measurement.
{"formula": "P2S7", "space_group": "P-1", "property": "lattice thermal conductivity", "of": {"temperature_K": 600}, "method": {"name": "the phonons' Boltzmann equation with three-phonon, four-phonon and isotope scattering, and wave-like tunnelling between branches, on forces from r²SCAN+rVV10", "program": "The DFT code, phono3py 4.13 and FourPhonon 1.3, with our own scripts for the force constants", "known_error": "Our test against measurement left out runs that failed such a check."}, "notes": ["An element's sites are numbered in the order in which the structure lists them.", "Wavevectors q are in the reciprocal axes of the conventional cell.", "The remaining notes are on the crystal's structure and ground state.", "The gap in r²SCAN+rVV10 is typically 20 to 30% too narrow, by our tests."], "caution": "Some of these results are doubtful; see the notes after them.", "structure": {"cell": {"a": 6.018, "b": 6.497, "c": 11.102, "alpha": 82.86, "beta": 89.82, "gamma": 85.2}, "sites": [["P", "2i", 0.0546, 0.1703, 0.0644], ["P", "2i", 0.3698, 0.198, 0.5056], ["S", "2i", 0.1567, 0.8474, 0.087], ["S", "2i", 0.1489, 0.7716, 0.7863], ["S", "2i", 0.2426, 0.2507, 0.6774], ["S", "2i", 0.2836, 0.3618, 0.0487], ["S", "2i", 0.2728, 0.4318, 0.3891], ["S", "2i", 0.2834, 0.9, 0.472], ["S", "2i", 0.3747, 0.9915, 0.7872]], "relaxed_in": "r²SCAN+rVV10", "starting_structure": "a calculated one from the Materials Project"}, "values": {"conductivity_W_per_m_K": null}, "ground_state": {"method": "r²SCAN+rVV10", "program": "dft", "energy_above_hull_meV_per_atom": 0, "magnetic_order": "none"}, "notes_on_the_results": {"notes": ["The conductivity isn't settled, since much of the heat would pass by tunnelling between modes, which this method overestimates in a crystal of weakly bound layers, chains or molecules.", "The solution itself came to 0.71 W/(m K), as a mean over directions. That and the figures below may be far off, and count as no values. The force constants were fitted to the forces in 142 randomly displaced supercells, with Born charges found by perturbation theory with r²SCAN.", "By direction, the solution came to 0.61 W/(m K) along a, 0.70 along b and 0.82 along c, and its principal values are 0.41, 0.69 and 1.02. The lowest lies 34° from a. The lowest isn't settled, since much of it is tunnelling between modes, which this method overestimates across weakly bound layers or chains. The middle principal value, 0.69, may be too high, since 24% of it is tunnelling between modes, which this method overestimates across weakly bound chains or molecules.", "The heat capacity is 1.65 MJ/(m³ K). In displacements as large as classical thermal motion's, the cubic forces are 22% of the harmonic ones. The strongest bonds set that figure, which says little of a loosely held atom. Over all the modes, most of which carry little heat, the phonons' widths are on average 4.5% of their frequencies, and would be 2.4% without four-phonon scattering. Four-phonon collisions make 20% of the scattering of those that carry the heat.", "Half of the heat is carried by phonons below 39 cm⁻¹, and nine tenths below 169, in a spectrum that reaches 722 and whose widest gap runs from 538 to 668. Half is carried by free paths of over 5.0 nm, in modes that hold 1.6% of the heat capacity. Half is carried by phonons that are faster than 1.8 km/s, and half by those that live longer than 2.8 ps. These medians follow whichever modes still carry the heat, so more scattering can raise them.", "By frequency, in steps of 25 cm⁻¹ from zero, the shares of the heat are 26, 39, 14, 4, 2, 2, 2, 3 and 2%, with 4% above 225. By branch, counted from the lowest at each wavevector, the first 6 carry 22, 21, 20, 6, 5 and 3%, and the other 48 together 23%.", "These are the 8 modes with the largest shares of the heat on this mesh of 405 wavevectors, each with its number of equivalent wavevectors, its frequency, speed and lifetime, and their joint share: branch 3 at q = (0, 0, 1/5), ×2, 21 cm⁻¹, 4.0 km/s, 10 ps, 2.9%; branch 2 at q = (0, 1/9, 0), ×2, 14 cm⁻¹, 2.5 km/s, 16 ps, 1.6%; branch 2 at q = (1/9, 0, 0), ×2, 14 cm⁻¹, 2.6 km/s, 14 ps, 1.6%; branch 3 at q = (0, 1/9, 0), ×2, 22 cm⁻¹, 3.8 km/s, 7.0 ps, 1.6%; branch 3 at q = (1/9, 0, 0), ×2, 19 cm⁻¹, 3.1 km/s, 9.0 ps, 1.6%; branch 2 at q = (0, 0, 1/5), ×2, 11 cm⁻¹, 2.2 km/s, 16 ps, 1.2%; branch 3 at q = (1/9, 0, −1/5), ×2, 34 cm⁻¹, 3.7 km/s, 5.4 ps, 1.1%; branch 1 at q = (1/9, 0, 0), ×2, 12 cm⁻¹, 2.4 km/s, 10 ps, 1.1%. The modes nearest Γ also stand for the longer waves that the mesh misses, so their shares, and those of the lowest frequencies, depend on the mesh. The four-phonon rates are sampled at random, so the lifetime and share of a mode that is scattered mostly that way can be far off.", "It would be 23% higher without four-phonon scattering, the same with one isotope of each element, and the same by relaxation times. Tunnelling between modes gives 27% of it, or 0.19 W/(m K), which is left out of the shares of the heat above. Our own correction for the longest sound waves, which phono3py's mesh samples poorly, gives 8% of the conductivity. In grains of 100 nm, whose walls scatter every phonon, it is 0.66 W/(m K), or 93% as much. Of the heat in those grains, tunnelling aside, half is carried below 41 cm⁻¹ and nine tenths below 180, and the lowest three branches carry 60%. Tunnelling isn't calculated again for the mean values without four-phonon scattering, with one isotope of each element and in grains, but is held at 0.19 W/(m K).", "By the fitted force constants, the lowest optical mode at Γ is 43 cm⁻¹, with 78% of its kinetic energy on S (29% on S5 and 15% on S6) and 22% on P (11% on P2 and 10% on P1); and the lowest mode of the waves that double the cell, at q = (0, 0, 1/2), is 25 cm⁻¹, with 80% of its kinetic energy on S (21% on S4 and 19% on S1) and 20% on P (19% on P1). Under 40 cm⁻¹ the fit can be off by tens of cm⁻¹, and can hide a weak instability.", "At 600 K its phonons are strongly damped. Heat then also shifts their frequencies, which is left out, and can change the value by a third or more.", "A separate calculation of its harmonic spectrum, by frozen waves, found no imaginary mode at its own wavevectors."]}, "run_times": {"this_property": ["Drawing of randomly displaced supercells: 2 s on 4 vCPUs (AMD EPYC).", "r²SCAN+rVV10 single point, 146 runs: from 8 s (54 atoms, 6 k-points) to 34 s (90 atoms, 2×2×2 k-mesh) on 16 vCPUs (AMD EPYC), summing to 38 min.", "r²SCAN DFPT permittivity and Born charges with their ground state (18 atoms, 40 k-points, further k-points of its own for the field's response): 15 s on 16 vCPUs (AMD EPYC).", "phono3py and FourPhonon, phonon Boltzmann transport with three-phonon scattering and randomly sampled four-phonon processes, after a fit of force constants to given forces (18 atoms, 405 three-phonon q-points): 9.2 min on 16 vCPUs (AMD EPYC).", "Together these used 13 vCPU-hours."]}}